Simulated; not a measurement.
{"formula": "Ca5Y", "space_group": "P2/m", "property": "magnetic ground state among collinear orders", "method": {"name": "r²SCAN", "program": "dft", "known_error": "On metals with no moment on V to Ni or in an f shell in our tests, it told rightly whether a magnet has a net moment or is an antiferromagnet in 4 of 7, gave moments to 7 of 18 that have no magnetic order, and made weak magnets' moments several times too large. Its competing phases and elements may have used any of our builds. Put on one zero, their energies agreed within 0.13 meV per atom in nine of ten, but about one magnetic run in fifty ended in another state."}, "notes": ["The moments are spins alone, and a site's is that within a sphere whose radius is about 0.4 of its atom's shortest bond.", "A label such as Ca2 counts that element's sites, in the structure's order."], "caution": "Some of these results are doubtful; see the notes after them.", "values": {"magnetic_order": "antiferromagnetic", "kind_of_order_is_decided_in_this_method": true, "net_moment_μB_per_formula_unit": 0.0, "site_moments_μB": {"Ca2": [0.03, -0.03], "Ca3": [0.1, -0.1], "Ca5": [0.05, -0.05], "Y": [0.31, -0.31]}}, "structure": {"cell": {"a": 9.774, "b": 3.888, "c": 13.365, "beta": 103.3}, "sites": [["Ca", "1a", 0, 0, 0], ["Ca", "1c", 0, 0, 0.5], ["Ca", "2m", 0.3219, 0, 0.3843], ["Ca", "2m", 0.327, 0, 0.8825], ["Ca", "2n", 0.3291, 0.5, 0.1392], ["Ca", "2n", 0.3308, 0.5, 0.6385], ["Y", "2n", 0.0014, 0.5, 0.2504]], "relaxed_in": "r²SCAN", "starting_structure": "a calculated one from the Alexandria database"}, "ground_state": {"method": "r²SCAN", "program": "dft", "energy_above_hull_meV_per_atom": 66}, "notes_on_the_results": {"notes": ["By their coarse meshes of k-points, the list's energies can be several meV off.", "The runs in the list of orders had another structure, spin state or filling of the orbitals than the ground state, so their energies don't measure the coupling of its spins.", "The crystal's relaxation began in space group Cmmm with 6 atoms in the primitive cell, and didn't keep that symmetry.", "Another structure of this formula, one from Alexandria in space group P4/mmm, lies 12 meV per atom below the crystal.", "Spins are parallel out to 3.89 Å, and opposed in half of the Y–Y pairs at 6.68 Å and in half at 7.73 Å. The spins form (001) layers 6.5 Å apart, two up and two down. DFT often gives a metal weak moments that the real one lacks, so this one's may not be real.", "This is the lowest state found from 18 collinear starts. The list's distances and energies, per Y, are from rougher runs with fewer k-points, on one structure from earlier in the search, far from the final one. With the two compared states relaxed and with the full k-points, this state lies 24 meV per Y below parallel spins. The order that is lowest in the list ends 39 meV per Y above this one.", "This order ends lower than in the list, after a relaxation that strains the crystal by up to 6.1% and shifts atoms by up to 0.76 Å.", "Parallel spins gain 52 meV per Y by a distortion that changes the crystal's symmetry, to which an opposed order led, and the comparison allows for that."]}}